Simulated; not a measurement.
{"formula": "NdPO4", "space_group": "P2_1/c", "property": "relaxed structure and ground state", "method": {"name": "vdW-DF3-opt2", "program": "VASP 6.6.1", "in_general": "The crystal is relaxed with density functional theory in VASP, a plane-wave PAW code, using vdW-DF3-opt2, a nonlocal van der Waals functional, with spin. DFT starts from a learned potential's guess (PET-MAD or PET-OMat) where that lies near the starting structure, and from the starting structure too where the guess goes far. A few collinear magnetic orders are tried wherever a moment survives, and the relaxation keeps the starting symmetry unless such an order lowers it. All this is at 0 K, for perfectly ordered crystals, without zero-point energy, spin–orbit coupling or a Hubbard U. VASP gives the energies, forces and stresses, and our own optimiser moves the atoms and the cell, with the stress corrected for the finite cutoff.", "caveats": ["Holding 4f in the core can leave false steps in formation energy against La and Lu, which keep it in the valence. We haven't measured them in vdW-DF3-opt2. A frozen 4f shell overstates the lanthanides' contraction. In our r²SCAN tests against measured cells, insulators' volumes were typically 2% too large with Pr or Nd and 1 to 2% too small with Dy to Tm, against 0.5% too large with Y, La or Lu.", "Our PAW files hold the 4f electrons of Nd in the core, as those of a trivalent ion, so its 4f moments and levels are left out unless a method treats that shell by name."]}, "notes": ["Nd is calculated as trivalent, with its 4f electrons held in the core, so their moment and levels are left out.", "Holding 4f in the core can leave false steps in formation energy against La and Lu, which keep it in the valence. We haven't measured them in vdW-DF3-opt2. A frozen 4f shell overstates the lanthanides' contraction. In our r²SCAN tests against measured cells, insulators' volumes were typically 2% too large with Pr or Nd and 1 to 2% too small with Dy to Tm, against 0.5% too large with Y, La or Lu."], "values": {"volume_Å3_per_atom": 12.23, "density_g_per_cm3": 5.41, "formation_energy_eV_per_atom": -3.165, "band_gap_eV": 5.76, "least_direct_gap_eV": 5.83, "magnetic_order_without_4f_moments": "none"}, "structure": {"cell": {"a": 6.411, "b": 6.974, "c": 8.146, "beta": 126.3}, "sites": [["Nd", "4e", 0.1811, 0.1574, 0.2812], ["P", "4e", 0.3108, 0.6625, 0.1972], ["O", "4e", 0.1168, 0.6662, 0.618], ["O", "4e", 0.1916, 0.5043, 0.2512], ["O", "4e", 0.3366, 0.6055, 0.0259], ["O", "4e", 0.4094, 0.2125, 0.1234]], "relaxed_in": "vdW-DF3-opt2", "starting_structure": "a measured one from the Crystallography Open Database", "before_relaxation": {"space_group": "P2_1/c", "cell": {"a": 6.405, "b": 6.95, "c": 8.123, "beta": 126.33}, "sites": [["Nd", "4e", 0.1823, 0.1581, 0.2818], ["P", "4e", 0.309, 0.6626, 0.1963], ["O", "4e", 0.1172, 0.6669, 0.6185], ["O", "4e", 0.1928, 0.5046, 0.2498], ["O", "4e", 0.3326, 0.604, 0.0253], ["O", "4e", 0.4122, 0.2153, 0.1249]]}}, "measured": ["Measured at an unlisted temperature: a = 6.405 Å, b = 6.950 Å, c = 8.123 Å and β = 126.33° (Ni et al., American Mineralogist 80, 21, 1995; COD 9001650). The relaxed volume is 0.8% larger. In the measured cell, the relaxed fractional coordinates put every atom within 0.03 Å of its measured place."], "notes_on_the_results": {"notes": ["Relaxed NdPO₄: space group P2_1/c, 24 atoms in the primitive cell, 12.23 Å³ per atom, 5.41 g/cm³", "Neighbours: Nd has 9 O at 2.43 to 2.77 Å [1 more O at 3.19 Å]. P has 4 O (1 at 1.54, 2 at 1.55 and 1 at 1.56 Å). O1 has 1 P at 1.56 Å and 3 Nd (1 at 2.53, 1 at 2.62 and 1 at 2.77 Å). O2 has 1 P at 1.55 Å and 2 Nd at 2.44 and 2.48 Å. O3 has 1 P at 1.55 Å and 2 Nd at 2.44 and 2.53 Å. O4 has 1 P at 1.54 Å and 2 Nd at 2.43 and 2.48 Å.", "Formation energy: −3.165 eV per atom, from double hcp Nd (space group P6_3/mmc), black P (space group Cmce; measured enthalpies start from red P or else from white P, which lies higher) and O₂ molecules.", "Magnetism: no moments survive from a start with parallel spins. Nd's 4f moment is left out, since its 4f electrons are held in the core.", "Band gap (vdW-DF3-opt2): 5.76 eV, indirect, from the zone-boundary point k = (0.5, 0, 0) to Γ. The least direct gap is 5.83 eV, at Γ. Here k is in the reciprocal axes of the conventional cell."]}, "run_times": {"this_calculation": ["The learned potential PET-OMat, first guess at the structure, which DFT may not use (24 atoms): 10 s on 4 vCPUs (Intel Xeon).", "VASP, vdW-DF3-opt2 single point, 2 runs (24 atoms): 56 s (3×3×3 k-mesh, spin-polarised, light settings) and 79 s (72 k-points) on 32 vCPUs (AMD EPYC).", "The learned potential PET-OMat, finite-difference Hessian to precondition DFT's relaxation (24 atoms): 16 s on 4 vCPUs (AMD EPYC).", "VASP, vdW-DF3-opt2 relaxation (24 atoms, 3×3×3 k-mesh, 3 steps): 2.2 min on 32 vCPUs (Intel Xeon).", "VASP, vdW-DF3-opt2 single point with band energies (24 atoms, 36 k-points, bands at 108 k-points): 2.5 min on 32 vCPUs (AMD EPYC).", "Together these used 3.8 vCPU-hours."]}}